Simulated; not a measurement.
{"formula": "Mg3Sn2O7", "space_group": "Cmc2_1", "property": "Seebeck coefficient against doping and temperature", "of": {"carriers": "electrons"}, "method": {"name": "Boltzmann equation at a constant relaxation time, on r²SCAN's bands with spin–orbit coupling", "program": "The DFT code and BoltzTraP2 26.3.1", "known_error": "In our only tests with gaps over 1 eV in r²SCAN, on three oxides and TiCoSb, whose gaps reach 2.2 eV, it fell short of all 14 measured coefficients, typically by a third. Our checks add no k-points between the lines that a note describes, so a value can occasionally be off by several times what they show, above all where many bands cross near an edge, as in a supercell."}, "notes": ["Each mass is that of one parabolic band with as many electrons and the same conductivity or Seebeck coefficient.", "The values without an axis are for grains of all orientations side by side.", "While one sign of carrier conducts, the coefficient depends on how the relaxation time changes with energy, and not on its length. The second set of values has scattering in proportion to the density of states, which in doped crystals missed measurements by more, nearly always falling short, and sometimes had the wrong sign.", "The highest power factor is sought among the dopings of 10¹⁷ to 10²¹ per cm³ that give the coefficient the carriers' own sign, and leave the Fermi level within 0.5 eV of the gap.", "Doping only moves the Fermi level in the static crystal's bands, which is crude at 10²¹ per cm³. Phonon drag and polarons are left out, and whether the crystal can be so doped or so heated isn't calculated.", "The remaining notes are on the crystal's structure and ground state.", "The gap in r²SCAN is typically 20 to 30% too narrow, by our tests."], "caution": "Some of these results are doubtful; see the notes after them.", "structure": {"cell": {"a": 18.393, "b": 5.312, "c": 5.421}, "sites": [["Mg", "4a", 0, 0.2394, 0], ["Mg", "8b", 0.2002, 0.2651, 0.0958], ["Sn", "8b", 0.1054, 0.2523, 0.5374], ["O", "4a", 0, 0.1225, 0.625], ["O", "8b", 0.077, 0.411, 0.2026], ["O", "8b", 0.1371, 0.0691, 0.8491], ["O", "8b", 0.2075, 0.3806, 0.4626]], "relaxed_in": "r²SCAN", "starting_structure": "a calculated one from the Alexandria database"}, "values": {"net_doping_per_cm3": [1e+18, 1e+19, 1e+20, 1e+21], "seebeck_coefficient_microvolt_per_K": {"300 K": [-350, -166, -47, null], "600 K": [-441, -248, -90, null], "900 K": [-495, -299, -126, null]}, "seebeck_coefficient_with_scattering_by_density_of_states_microvolt_per_K": {"300 K": [-305, -127, -27, null], "600 K": [-392, -201, -55, null], "900 K": [-443, -249, -83, null]}, "seebeck_coefficient_by_axis_microvolt_per_K": {"a": {"300 K": [-350, -166, -46, null], "600 K": [-440, -247, -89, null], "900 K": [-493, -297, -123, null]}, "b": {"300 K": [-350, -166, -47, null], "600 K": [-441, -248, -91, null], "900 K": [-496, -300, -127, null]}, "c": {"300 K": [-350, -166, -47, null], "600 K": [-441, -248, -91, null], "900 K": [-496, -300, -128, null]}}, "conductivity_over_relaxation_time_1e18_per_ohm_m_s": {"300 K": [0.084, 0.83, 7.6, null], "600 K": [0.081, 0.8, 7.4, null], "900 K": [0.078, 0.77, 7.2, null]}, "conductivity_over_relaxation_time_by_axis_1e18_per_ohm_m_s": {"a": {"300 K": [0.086, 0.85, 7.7, null], "600 K": [0.082, 0.81, 7.5, null], "900 K": [0.079, 0.78, 7.3, null]}, "b": {"300 K": [0.085, 0.84, 7.7, null], "600 K": [0.082, 0.81, 7.6, null], "900 K": [0.079, 0.78, 7.4, null]}, "c": {"300 K": [0.081, 0.8, 7.4, null], "600 K": [0.078, 0.78, 7.2, null], "900 K": [0.075, 0.75, 7.1, null]}}, "fermi_level_above_the_conduction_band_bottom_eV": {"300 K": [-0.04, 0.04, 0.22, null], "600 K": [-0.14, 0.0, 0.21, null], "900 K": [-0.25, -0.06, 0.19, null]}, "conductivity_mass_in_electron_masses": {"300 K": [0.34, 0.34, 0.37, null], "600 K": [0.35, 0.35, 0.38, null], "900 K": [0.36, 0.37, 0.39, null]}, "seebeck_mass_in_electron_masses": {"300 K": [0.33, 0.33, 0.34, null], "600 K": [0.33, 0.33, 0.34, null], "900 K": [0.34, 0.34, 0.34, null]}, "highest_power_factor_over_relaxation_time_1e10_W_per_m_K2_s": {"300 K": 2.4, "600 K": 6.5, "900 K": 12}, "doping_at_that_power_factor_per_cm3": {"300 K": 2e+19, "600 K": 5e+19, "900 K": 8e+19}, "seebeck_coefficient_at_that_power_factor_microvolt_per_K": {"300 K": -134, "600 K": -134, "900 K": -138}, "gap_of_these_bands_eV": 3.28}, "ground_state": {"method": "r²SCAN", "program": "dft", "energy_above_hull_meV_per_atom": 70, "magnetic_order": "none"}, "notes_on_the_results": {"notes": ["The bands have a gap of 3.28 eV, against a gap of 3.28 eV without spin–orbit coupling.", "Within 0.3 eV of their bottom, the conduction bands have minima at Γ (one valley).", "The sums count the calculated bands' states within 1.2 eV of the band edges, with BoltzTraP2's limit on the Fermi function's argument (fd._FD_XMAX) set to 60. For the second set, our script finds the mean squared velocity at each energy in bins of 0.005 meV, on up to eight randomly shifted k-meshes.", "BoltzTraP2 interpolated the bands from 260 k-points that symmetry leaves distinct, and misses further points near the edges by about 1 meV. The crystal's lattice planes lie up to 9.2 Å apart, so each k-point near a band edge was put on a line of 12 across the zone, at right angles to those planes. As a check, the sums were repeated with lines of half as many, and with a Fourier series that is smoother from one line to the next, each time with other random shifts. That changes the given tables of Seebeck coefficients and conductivities by 1% or less, with a coefficient's size taken as at least 86 μV/K and at most 500.", "A null Seebeck coefficient at one doping is where the Fermi level would lie over 0.5 eV beyond the gap, which wasn't calculated."]}, "run_times": {"this_property": ["r²SCAN+SOC single point with band energies, 3 runs (24 atoms, 36 k-points): from 14 s (bands at 21 k-points) to 30 s (bands at 66 k-points) on 16 vCPUs (AMD EPYC), summing to 65 s.", "r²SCAN+SOC single point with band energies (24 atoms, 36 k-points, bands at 179 k-points): 10 min on 16 vCPUs (Intel Xeon).", "BoltzTraP2, band interpolation and Boltzmann transport, 3 runs (24 atoms, 38 bands): from 25 s (177 irreducible k-points) to 33 s (260 irreducible k-points) on 4 vCPUs (AMD EPYC), summing to 88 s.", "BoltzTraP2, band interpolation and search for valleys (24 atoms, 38 bands, 87 irreducible k-points): 5 s on 4 vCPUs (AMD EPYC).", "Together these used 3.2 vCPU-hours."]}}